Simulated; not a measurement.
{"formula": "Gd10C4Cl17", "space_group": "P-1", "property": "Mössbauer parameters", "of": {"nucleus": "155Gd"}, "method": {"name": "r²SCAN+rVV10", "program": "dft", "known_error": "In our tests its isomer shifts missed 17 measured ones by 0.02 mm/s on average, of a range of 0.7."}, "notes": ["The parameters are for atoms at rest. Velocities are for the γ ray of 86.5 keV. The coupling is eQVzz, for the ground level's tabulated quadrupole moment Q of +1270 mb (Stone, IAEA, INDC(NDS)-0833, 2021). A site's number counts its element's sites in the structure's order.", "The isomer shift is against a source in SmPd₃, from the density at the nucleus by a straight line that is fitted to the measured shifts of 17 sites. Thirteen of those sites are in closely related silicides, and none is in an oxide. In our tests on three metals, Vzz was 0.4 to 1.6 times the measured one.", "Spin–orbit coupling is left out, which can move the gradients at and beside Gd. In our tests it moved some heavy elements' by next to nothing, and Bi's in Bi₂Se₃ by over half.", "The gradients are those of the magnetic state, whose order, uneven filling of the orbitals or slight distortion can give a site a gradient or an asymmetry that the structure's symmetry forbids.", "The remaining notes are on the crystal's structure and ground state.", "r²SCAN+rVV10 can choose the wrong magnetic order, or give one to a crystal that really has none."], "caution": "The crystal's structure or ground state is in some doubt; see the notes after the results.", "values": {"sites": {"Gd1": {"isomer_shift_mm_per_s": 0.62, "quadrupole_coupling_mm_per_s": -5.04, "Vzz_1e21_V_per_m2": -11.4, "asymmetry": 0.72, "Vzz_axis": "at 20° to its shortest bond (to C)"}, "Gd2": {"isomer_shift_mm_per_s": 0.55, "quadrupole_coupling_mm_per_s": -6.52, "Vzz_1e21_V_per_m2": -14.8, "asymmetry": 0.71, "Vzz_axis": "at 13° to its shortest bond (to C)"}, "Gd3": {"isomer_shift_mm_per_s": 0.68, "quadrupole_coupling_mm_per_s": -5.04, "Vzz_1e21_V_per_m2": -11.4, "asymmetry": 0.6, "Vzz_axis": "at 64° to its shortest bond (to C)"}, "Gd4": {"isomer_shift_mm_per_s": 0.61, "quadrupole_coupling_mm_per_s": -3.48, "Vzz_1e21_V_per_m2": -7.9, "asymmetry": 0.74, "Vzz_axis": "at 20° to its shortest bond (to C)"}, "Gd5": {"isomer_shift_mm_per_s": 0.56, "quadrupole_coupling_mm_per_s": -6.96, "Vzz_1e21_V_per_m2": -15.8, "asymmetry": 0.42, "Vzz_axis": "towards a neighbouring C"}}, "mean_isomer_shift_mm_per_s": 0.6}, "structure": {"cell": {"a": 8.486, "b": 9.148, "c": 11.427, "alpha": 104.58, "beta": 96.06, "gamma": 111.36}, "sites": [["Gd", "2i", 0.0758, 0.9195, 0.7667], ["Gd", "2i", 0.2008, 0.5895, 0.8062], ["Gd", "2i", 0.3485, 0.0144, 0.0616], ["Gd", "2i", 0.4063, 0.8667, 0.6343], ["Gd", "2i", 0.4938, 0.2866, 0.8419], ["C", "2i", 0.3237, 0.859, 0.8357], ["C", "2i", 0.3946, 0.029, 0.842], ["Cl", "1a", 0, 0, 0], ["Cl", "2i", 0.1079, 0.4048, 0.2535], ["Cl", "2i", 0.0971, 0.8458, 0.5318], ["Cl", "2i", 0.159, 0.2542, 0.7859], ["Cl", "2i", 0.1821, 0.677, 0.0573], ["Cl", "2i", 0.261, 0.0873, 0.2922], ["Cl", "2i", 0.2975, 0.5366, 0.5905], ["Cl", "2i", 0.4524, 0.367, 0.0904], ["Cl", "2i", 0.4658, 0.8117, 0.3907]], "relaxed_in": "r²SCAN+rVV10", "starting_structure": "a calculated one from the Open Quantum Materials Database"}, "ground_state": {"method": "r²SCAN+rVV10", "program": "dft", "energy_above_hull_meV_per_atom": 0, "magnetic_order": "antiferromagnetic"}, "notes_on_the_results": {"notes": ["No hyperfine field is given, since in our tests at Eu and Gd its contact part was 3 to 8 times the whole measured field.", "The remaining notes are on the crystal's structure and ground state.", "In rougher runs, whose k-points may differ, another magnetic order lies only 2.4 meV per Gd above the one that is given, and has a gap in r²SCAN+rVV10 that is about 0.3 eV narrower.", "At its size, the gap in r²SCAN+rVV10 is typically 20 to 40% too narrow, by our tests, and can be under half the real one."]}, "run_times": {"this_property": ["r²SCAN+rVV10 single point with electric field gradients (62 atoms, 32 k-points, spin-polarised): 17 min on 16 vCPUs (AMD EPYC)."]}}